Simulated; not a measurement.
{"formula": "BaNpTaO6", "space_group": "P-31c", "property": "refractive index and optical absorption", "method": {"name": "r²SCAN by independent particles, moved to HSE06's gap, without excitons, local fields, phonons or spin–orbit coupling", "program": "dft", "known_error": "In our test on PbTe, whose gap spin–orbit coupling nearly closes, this method falsely made it a solar cell of 28% efficiency."}, "notes": ["Spin–orbit coupling, which is left out, splits a partly filled f shell, and may change the gap and this spectrum markedly.", "The onsets share the error of HSE06's gap. We have no test on such magnets, and in our tests on four magnetic dioxides of actinides HSE06 missed the measured gap by 0.3 eV on average.", "The remaining notes are on the crystal's structure and ground state.", "A partly filled 5f shell has several states in r²SCAN, and a calculation can end in one that is up to 0.1 eV per atom above the lowest, with another gap and another ranking of the magnetic orders.", "The ground state's moments on neptunium are the spins alone, without the orbital moments that spin–orbit coupling brings. The real moments on neptunium, and their order, may be quite different, or they may vanish.", "r²SCAN puts the filled 5f levels of neptunium too high and the empty ones too low, so the real gap may be much wider than r²SCAN's, as it was by 1.5 to 2 eV in our tests of three dioxides.", "The ground state's two gaps alone don't show whether spin–orbit coupling has inverted the bands.", "With spin–orbit coupling a gap in r²SCAN is usually too narrow, unless the bands are inverted, so it needn't be nearer the real one than the gap without.", "r²SCAN can choose the wrong magnetic order, or give one to a crystal that really has none."], "caution": "Some of these results are doubtful; see the notes after them.", "structure": {"cell": {"a": 5.602, "c": 11.161}, "sites": [["Ba", "2b", 0, 0, 0], ["Np", "2c", "1/3", "2/3", 0.25], ["Ta", "2d", "2/3", "1/3", 0.25], ["O", "12i", 0.0187, 0.3935, 0.6504]], "relaxed_in": "r²SCAN", "starting_structure": "a calculated one from the Alexandria database"}, "values": {"refractive_index_at_long_wavelengths": 1.94, "electronic_permittivity": 3.77, "refractive_index_at_589_nm": 1.99, "refractive_index_at_589_nm_by_polarisation": {"across c": 2.07, "along c": 1.84}, "birefringence_at_long_wavelengths": 0.193, "birefringence_at_589_nm": 0.233, "abbe_number": 19, "onset_of_direct_absorption_at_1_per_μm_eV": 3.12, "onset_above_band_gap_eV": 0.09, "onset_of_direct_absorption_at_10_per_μm_eV": 3.14, "direct_absorption_at_589_nm_per_μm": 0, "efficiency_of_an_ideal_solar_cell_0.5_μm_thick_by_direct_absorption_percent": 2.9}, "ground_state": {"method": "r²SCAN", "program": "dft", "energy_above_hull_meV_per_atom": 96, "magnetic_order": "ferromagnetic", "kind_of_order_is_decided_in_this_method": false}, "notes_on_the_results": {"notes": ["Spin–orbit coupling takes much of r²SCAN's gap, so this spectrum, which lacks it, may be far from the real one.", "Every transition is moved up by 2.13 eV, which makes the least direct gap 3.12 eV, as in HSE06. The band gap in HSE06 is 3.03 eV, and without phonons nothing is absorbed between the two.", "The transition across r²SCAN's least direct gap, at M, is weak: its Kane energy 2|p|²/m is 0.04 eV, as a mean over polarisations (0.06 across c and 0.00 along c). That is summed over the 2 transitions within about 0.03 eV of the lowest. The first transition at that point whose mean Kane energy is 1 eV or more lies 2.80 eV higher. But absorption is strong just above that gap, so the transition across the least direct gap doesn't describe the edge.", "Some polarisation reaches 1 per μm at 3.12 eV, and at 3.55 eV all of them do, a spread of 0.43 eV. By axis, it is first reached at 3.12 eV across c and 3.55 eV along c.", "Up to 10 eV, the mean ε₂, smoothed by 0.1 eV, has 5 peaks, of which the lowest in energy and the most prominent are 1.1 at 3.2 eV, 3.1 at 7.1 eV, 4.8 at 8.2 eV and 4.1 at 9.0 eV.", "Sunlight (AM1.5G) offers 1.7 mA/cm² above the band gap of 3.03 eV, of which a film 500 nm thick on a mirror, with no reflection at its front, absorbs 1.1 by direct transitions. With only the radiative loss of a perfect absorber with that gap, a film's efficiency would be 2.9%. That is as uncertain as the absorption near the edge.", "The shift exceeds the gap that it corrects, so the strength of the absorption near the edge is uncertain. Where that absorption is strong, the index is uncertain too, even at long wavelengths. In a magnet one shift for all transitions is crude, and those within an ion's own shell, which colour many such crystals, are missing. With Np, spin–orbit coupling could lower the edge by anything from almost nothing to about 1.2 eV, and no value from this spectrum is corrected for that. If p, d or f levels of Np form a band edge, spin–orbit coupling mixes them, which can brighten a weak or forbidden transition, though not one that parity forbids, and can shrink the spread between polarisations. r²SCAN misplaces the f levels of Np, so the transitions from or to them are unreliable.", "The remaining notes are on the crystal's structure and ground state.", "The magnetic order is undecided, since the lowest states are too close to rank with confidence."]}, "run_times": {"this_property": ["HSE06 single point, 2 runs (18 atoms, 32 k-points, spin-polarised): 96 s to 10 min each on 16 vCPUs (Intel Xeon).", "PBEsol+U single point, 2 runs (18 atoms, 12 k-points, spin-polarised): 16 to 28 s each on 4 vCPUs (Intel Xeon).", "PBEsol+U search for the lowest filling of the orbitals (18 atoms, 12 k-points, spin-polarised, light settings): 3.7 min on 4 vCPUs (Intel Xeon).", "r²SCAN single point with independent-particle optics, 2 runs (18 atoms, 196 k-points, spin-polarised): 61 s (1 k-point for the optics, 69 empty bands) and 16 min (106 empty bands, k·p interpolation between the k-points) on 16 vCPUs (Intel Xeon).", "Together these used 8.1 vCPU-hours."]}}